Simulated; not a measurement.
{"property": "binding of a point defect to a dislocation", "host": "AlN", "host_structure": "wurtzite", "dislocation": "threading edge (a-type) dislocation", "burgers_vector": "1/3⟨11-20⟩, 3.11 Å long", "line": "[0001]", "glide_plane": "{1-100}", "form": "4 ring (rings as seen along the line)", "defect": "P in place of N", "series": ["Substitutes for N, and its vacancy, at the threading edge (a-type) dislocation (4 ring) in AlN, by defect", "P in place of N at the dislocations of AlN, by dislocation"], "definition": "The defect's energy in the perfect crystal less that at its best place found at the core, each over the same cell without it, so that a positive value means attraction. The defect is defined by the atoms added and removed, and may take any shape. The main value has the Fermi level at the middle of each method's own gap, and on each side the charge that HSE06 makes stable there, among those found. The cores' own bands keep their filling.", "cell": "A periodic cell of 680 atoms, 10.0 Å long along the line, has two straight dislocations of opposite sign. Each lies 18 Å from the nearest other, and the cell was strained to cancel its mean stress, except along the line. One dislocation takes the defect.", "method": "Plane-wave PAW DFT in our DFT code, at 0 K, with no vibrations or spin–orbit coupling. Every run has a cutoff of 330 eV (the middle of its fade, and below the program's default for many elements) and Gaussian smearing of 0.01 eV. r²SCAN relaxed the structures, at its own lattice. The values in HSE06 and a dielectric-dependent r²SCAN hybrid (23.6% exact exchange, which is 1/ε∞ in r²SCAN) are single points on those. Each supercell's energy follows our DFT code's search for lower electronic states, magnetic ones included. The reference is a perfect supercell of 672 atoms with the same length along the line. Forces are under 0.02 eV/Å, at the k-point (¼, ¼, ¼). Charged cells have Kumagai and Oba's correction, with r²SCAN's static permittivity (a mean of 8.2), and the two cells are aligned by the potential at the atoms farthest from the cores. A charge counts only where our own test finds its carriers bound to the defect, and not spread through the cell or along a core. A carrier that only a hybrid's own relaxation would trap is missed.", "search": "At the core the learned potential PET-MAD made 62 relaxations, from unlike sites and from random leaps. At each charge of the main search another learned potential relaxed 42 starts. DFT relaxed 14 structures: the lowest of those and some sites picked for their strain or bonding, and at other charges its own lowest. The perfect crystal was searched likewise, with 10 in DFT, some from forms that were found in another supercell.", "known_errors": "This kind of calculation missed its small check against measurements. In Si, r²SCAN binds neutral O 44% and neutral B 90% more strongly than measured, and neutral Au 53% more weakly, though measurements average over sites. A weaker check of sites, mostly against images of nitride alloys, passed with 9 of 10: in eight cases in GaN, AlN and diamond (four from one experiment) r²SCAN puts the solute on the observed side of the core, as its size alone would, and in GaN it picks the dislocation that gathers more Al, but not the one that gathers more Mg. Binding energies in other hosts, and the charge levels, are unchecked. In 15 repeats, a cell with 1.8 times the atoms changed r²SCAN's binding by 0.025 eV (3%) on average, and by up to 0.08 eV (20%) for a charged dopant in GaAs. In 5, a longer line changed it by 0.016 eV (1%) on average. In 29 random cases, two searches from different seeds, one twice as wide and neither with exchanges of atoms, gave main values within 0.05 eV in 25. For a vacancy and an interstitial in SiC they differed by 0.6 and 0.7 eV (19 and 66%). In 6 cases the energy at some charge differed by over 0.1 eV, so the other charges and the levels are less sure. On 67 bindings in 14 semiconductors, r²SCAN in VASP differed by 0.024 eV (2%) on average, and at most by 0.18 eV (43%), for Cu in InP. That leaves out five in which VASP ended in another spin state, and those in which it gave no value. In 58 tests of r²SCAN, PBEsol and RPBE on small cells, these settings gave forces within 0.5% of those at 600 eV with the default cores.", "doubts": ["Some of these results are doubtful; see the notes after them."], "charge": {"at_the_core": 0, "in_the_perfect_crystal": 0}, "binding_energy_eV": {"r²SCAN": 3.9, "HSE06": 3.82, "dielectric-dependent r²SCAN hybrid": 3.89}, "agreement": "All find attraction. They span 0.08 eV, or 2% of their mean size.", "by_charge": {"+3": {"r²SCAN at the core": "not calculated", "r²SCAN in the perfect crystal": "leaves holes in a band"}, "+2": {"r²SCAN at the core": "1 N at 1.78 Å, 0.0 μB", "r²SCAN in the perfect crystal": "1 N + 3 Al at 1.92–2.33 Å, 0.0 μB, and metastable, as freeing carriers to a band gains 0.19 eV"}, "+1": {"r²SCAN at the core": "1 N at 1.80 Å, 1.0 μB", "r²SCAN in the perfect crystal": "4 Al at 2.22–2.39 Å, 1.0 μB", "binding_eV": {"r²SCAN": 4.19}}, "0": {"r²SCAN at the core": "5 Al at 2.36–2.51 Å, 0.0 μB", "r²SCAN in the perfect crystal": "4 Al at 2.19–2.22 Å, 0.0 μB", "binding_eV": {"r²SCAN": 3.9, "HSE06": 3.82}}, "−1": {"r²SCAN at the core": "5 Al at 2.37–2.49 Å, 1.0 μB, but not stable while the clean core is neutral, so the core itself may hold these carriers", "r²SCAN in the perfect crystal": "not calculated"}, "−2": {"r²SCAN at the core": "not calculated", "r²SCAN in the perfect crystal": "leaves electrons in a band"}}, "charge_levels": {"about": "Transitions between the charges that count, in eV above the perfect crystal's valence edge, so with no shallow, hydrogen-like ones. HSE06 has only the charges that r²SCAN makes stable, or nearly so, in or near its gap, at the core or in the crystal. The core's are given only within the window in which the clean core stays neutral, as judged by the clean array's bands and by opening a bond to trap two carriers, with like trials of one. Here it's narrowed by a deeper trap, which separate runs found by relaxing a guest's charged form without the guest.", "r²SCAN": {"crystal's_gap": 4.91, "in_the_perfect_crystal": {"+1/0": 0.46}, "window": [0.56, 3.09], "at_the_core": {"+2/0": 1.13}, "binding_eV_with_the_Fermi_level_at_the_window's_ends": [5.04, 3.92]}, "HSE06": {"crystal's_gap": 5.59, "in_the_perfect_crystal": {"+2/+1": 0.59, "+1/0": 0.91}, "window": [0.63, 3.72], "at_the_core": {"+2/0": 1.74}, "binding_eV_with_the_Fermi_level_at_the_window's_ends": [5.76, 3.83]}}, "by_place": {"about": "r²SCAN's binding at each unlike place that it relaxed, with the charge 0 there and in the perfect crystal.", "columns": ["x from the core's middle (Å)", "y", "the clean site's volume (% over the crystal's)", "nearest atoms", "binding (eV)"], "rows": [[0.0, 0.5, 16.3, "5 Al at 2.36–2.51 Å", 3.9], [1.5, 0.3, 9.7, "1 N at 1.78 Å", 2.28], [11.7, -1.6, -0.8, "4 Al at 2.18–2.22 Å", -0.19, "between the dislocations"], [0.0, -2.6, -9.5, "4 Al at 2.14–2.20 Å", -1.82]]}, "structures_in_r²SCAN": {"about": "Of the main states. Atoms are given in Å from the guest, with z along the line, and at the core y normal to {1-100}. The crystal's nearest neighbours are 1.89 Å apart. A Löwdin charge depends on its basis, and suits only a comparison of the two places.", "clean_core": {"period_ang": 4.98, "in_4.98_ang_of_line": {"rings_of_3_4_5_or_7_atoms": {"4": 2}, "atoms_without_their_four_usual_neighbours": {"Al bonded to 5 N": 1, "N bonded to 5 Al": 1}}, "shortest_and_longest_bonds_ang": {"Al–N": [1.82, 2.23]}, "least_and_greatest_bond_angle_deg": [71, 149]}, "at_the_core": {"ang_from_the_core's_middle": 0.5, "side": "away from the extra half-plane (stretched)", "clean_site's_Voronoi_volume_percent_over_the_crystal's": 16.3, "clean_site's_neighbours": {"Al": 5}, "electron's_potential_energy_at_the_clean_site_over_the_far_atoms'_eV": -0.99, "nearest_atoms": "5 Al at 2.36–2.51 Å", "ang_off_its_site": 0.21, "host_atoms_that_moved_over_0.3_bonds": 0, "Lowdin_charge_e": -0.43, "moment_added_to_the_cell_muB": 0.0, "atoms": ["P 0.00 0.00 0.00", "Al 0.33 -0.37 -2.31", "Al 2.04 1.02 0.70", "Al -1.22 -1.94 0.71", "Al -2.10 1.09 0.71", "Al 1.35 -2.01 0.64", "N 0.03 -3.06 -0.03", "Al 0.44 -0.41 3.08", "N 1.75 2.77 0.05", "N 1.90 0.89 -2.52", "N -1.18 -1.76 -2.57", "N -1.17 -1.78 2.56", "N 1.93 0.89 2.59", "N -1.80 2.84 0.04"]}, "in_the_perfect_crystal": {"nearest_atoms": "4 Al at 2.19–2.22 Å", "ang_off_its_site": 0.03, "host_atoms_that_moved_over_0.3_bonds": 0, "Lowdin_charge_e": -0.51, "moment_added_to_the_cell_muB": 0.0, "relaxation_volume_from_the_cell's_pressure_ang3": 15.2, "atoms": ["P 0.00 0.00 0.00", "Al 0.00 -2.07 0.71", "Al -1.79 1.03 0.71", "Al 1.79 1.03 0.71", "Al 0.00 0.00 -2.22", "Al 0.00 0.00 3.04", "N 0.00 -1.85 -2.56", "N 1.60 0.93 -2.56", "N -1.60 0.92 -2.56", "N 0.00 -1.86 2.59", "N 1.61 0.93 2.59", "N -1.61 0.93 2.59", "N 1.59 -2.78 0.02", "N 3.20 0.01 0.02", "N -3.20 0.01 0.02", "N -1.59 -2.78 0.02", "N -1.61 2.76 0.02", "N 1.61 2.76 0.02"]}}, "notes_on_the_results": {"doubts": ["With the guest replaced by N again, with or without one displaced atom put back on its site, the dislocation relaxed up to 0.46 eV below the clean cell in r²SCAN. In every method such a fall is taken off the binding of each state whose core has changed in that way, which for the main one is 0.23 eV in r²SCAN, 0.29 eV in HSE06 and 0.58 eV in the dielectric-dependent r²SCAN hybrid. A state that is only about halfway there is unsure by the whole fall, and a level includes any difference between its two charges' falls.", "Atoms over two bonds from the defect moved by up to 0.5 Å, so the core has shifted or been rebuilt, and the value holds for one defect in each 10 Å of line."]}, "run_times": ["r²SCAN relaxation of the host alone in the dipole's cell, with a search for lower electronic states, in our DFT code (680 atoms): 462 s on 16 vCPUs (AMD EPYC).", "a search of a defect's sites and shapes, with the learned potential PET-MAD, 2 runs (672 to 680 atoms): 290 to 348 s each on 16 vCPUs (AMD EPYC, Intel Xeon).", "r²SCAN relaxation of the defect in the dipole's cell, with a search for lower electronic states, in our DFT code, 14 runs (680 atoms): 22 to 111 s each on one H100.", "relaxations with a learned potential, and not DFT, 10 runs (672 to 680 atoms): 4 to 33 s each on one shared H100.", "r²SCAN relaxation of the host after the guest has left, in the dipole's cell, with a search for lower electronic states, in our DFT code, 10 runs (680 atoms): 23 to 41 s each on one H100.", "HSE06 single point of the defect in the dipole's cell, with a search for lower electronic states, in our DFT code, 3 runs (680 atoms): 39 to 40 s each on one H100.", "HSE06 single point of the host alone in the dipole's cell, with a search for lower electronic states, in our DFT code (680 atoms): 38 s on one H200.", "HSE06 single point of the host after the guest has left, in the dipole's cell, with a search for lower electronic states, in our DFT code (680 atoms): 39 s on one H100.", "r²SCAN relaxation of carriers that the clean core traps, in the dipole's cell, with a search for lower electronic states, in our DFT code, 4 runs (680 atoms): 784 to 5,592 s each on 16 vCPUs (AMD EPYC, Intel Xeon).", "r²SCAN relaxation of the host after the guest has left, in the dipole's cell, with a search for lower electronic states, in our DFT code (680 atoms): 2,333 s on 16 vCPUs (Intel Xeon).", "HSE06 single point of carriers that the clean core traps, in the dipole's cell, with a search for lower electronic states, in our DFT code (680 atoms): 1,411 s on 32 vCPUs (Intel Xeon).", "HSE06 single point of the host after the guest has left, in the dipole's cell, with a search for lower electronic states, in our DFT code (680 atoms): 1,830 s on 32 vCPUs (Intel Xeon).", "dielectric-dependent r²SCAN hybrid single point of the defect in the dipole's cell, with a search for lower electronic states, in our DFT code (680 atoms): 54 s on one H100.", "dielectric-dependent r²SCAN hybrid single point of the host alone in the dipole's cell, with a search for lower electronic states, in our DFT code (680 atoms): 60 s on one H200.", "dielectric-dependent r²SCAN hybrid single point of the host after the guest has left, in the dipole's cell, with a search for lower electronic states, in our DFT code (680 atoms): 53 s on one H100.", "r²SCAN relaxation of the host alone in the perfect supercell, with a search for lower electronic states, in our DFT code (672 atoms): 371 s on 16 vCPUs (AMD EPYC).", "r²SCAN relaxation of the defect in the perfect supercell, with a search for lower electronic states, in our DFT code, 10 runs (672 atoms): 22 to 391 s each on one H100.", "HSE06 single point of the defect in the perfect supercell, with a search for lower electronic states, in our DFT code, 3 runs (672 atoms): 39 to 44 s each on one H100.", "HSE06 single point of the host alone in the perfect supercell, with a search for lower electronic states, in our DFT code (672 atoms): 45 s on one H200.", "dielectric-dependent r²SCAN hybrid single point of the defect in the perfect supercell, with a search for lower electronic states, in our DFT code (672 atoms): 54 s on one H100.", "dielectric-dependent r²SCAN hybrid single point of the host alone in the perfect supercell, with a search for lower electronic states, in our DFT code (672 atoms): 54 s on one H200."]}